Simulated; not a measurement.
{"title": "Diffusion of Bi through ZrB₂, by Zr vacancies", "series": ["Bi in conducting borides, oxides and phosphides, on a metal's site", "Guests in ZrB₂, on the Zr site"], "method": "Plane-wave PAW DFT in our DFT code, in a neutral periodic cell of the ideal crystal, of fixed size, at 0 K, with no zero-point energy or spin–orbit coupling. The learned potential PET-OMat-S 1.0 proposed starting structures, and gives none of the values. r²SCAN relaxed them with quicker settings: a 2×2×2 k-mesh, a smearing of 0.2 eV, coarser grids, larger cores for a host's late metals, and plane waves that fade out around 390 eV. r²SCAN's energies are single points at those structures, on a 5×5×5 mesh (interpolated from a coarser one) with that cutoff at 390 eV and a search for lower electronic and magnetic states, and are extrapolated from a smearing of 0.1 eV to none. PBEsol, RPBE and optB86b-vdW gave single points on the coarse mesh, with spin only where r²SCAN has moments and with those structures stretched to each one's own lattice, and take r²SCAN's correction for the mesh.", "search": "The potential found 18 forms and tried 123 paths between them. r²SCAN then made 24 relaxations, screened the saddles that could matter by single points, and made 11 climbing-image elastic bands, from bent starts. No saddle's vibrations were calculated. The search allows one vacancy, within 5.8 Å of the guest, and at most one host atom on a wrong site, so it leaves out clusters of vacancies. This is diffusion through the perfect lattice, while in a real film grain boundaries are often much faster.", "definitions": "The migration barrier is the highest saddle of the lowest path found on which the guest can travel without end, over the defect's lowest form. The pair has to travel as a whole, so the vacancy must also get round the guest, or leave it and come back. A binding energy is positive where the two attract. The activation energies are the highest saddle over the lone guest on its site, with and without the cost of making the vacancy, and hold at low temperature while few guests are paired. But where a vacancy costs less than the binding energy, most guests on these sites are paired in equilibrium, so the one with equilibrium vacancies counts from the pair, and equals the migration barrier. Clusters aren't allowed for. A guest that prefers another sort of site has to pay that difference too. A removed host atom goes to a reservoir at either of two limits. Each is where the host meets that pure element (hexagonal close-packed Zr; α-rhombohedral B) or, if that comes first, where the other element's vacancies cost nothing. Each method has its own limits, which are named as in r²SCAN. These are outer bounds, which ignore antisites, the host's other compounds and any that the guest would form. A relaxation volume is by how much the defect would swell the crystal at a fixed shape (which the bulk modulus also assumes), and directions are on the conventional cell's three axes.", "known_errors": "Against measurements, the main method's activation energies with equilibrium vacancies, taken at a pure element's chemical potential or midway between the two and not at these records' narrower limits, were 51% off on average (2.25 eV, and at worst 101% too high, for Mo in MoSi₂) for 10 cases in TiC, ZrC, NbC, NiAl, MoSi₂, TiSi₂, CoSi₂ and TiN, and 9 were too high. That misses our mark for the values. The other functionals erred alike. The cell's size and the search's limits explain a part. The rest, which wasn't tested, is probably that real samples are off stoichiometry, and diffuse by clusters of defects or along boundaries. So diffusion in a real film may be many decades faster. The barrier wasn't checked apart from the other terms. In tests, a final mesh 1.6 times as dense moved 9 barriers by 0.01 eV on average (0.4% of their size, and 0.03 eV at most), and 21 vacancies' formation energies by 0.03 eV on average (1.4% of their size, and 0.13 eV at most). Cells of twice the size moved 14 barriers by 0.09 eV on average (3.0% of their size, and 0.39 eV at most), and 12 vacancies' formation energies by 0.07 eV on average (2.3% of their size, and 0.29 eV at most). VASP in our DFT code's place moved 7 barriers by 0.01 eV on average (0.3% of their size, and 0.02 eV at most), and 4 vacancies' formation energies by 0.01 eV on average (0.3% of their size, and 0.02 eV at most). The search can miss a lower path or form. Of 53 routes that a test searched again, twice as hard and with other potentials, 4 ended with a saddle or a resting form over 0.1 eV lower, and 2 with one that much higher, by up to 23% of the barrier. Binding energies are less sure in proportion. The denser mesh moved 7 of them by 0.03 eV on average (9% of their size, and 0.06 eV at most), and the larger cells moved 10 by 0.04 eV (10%, and 0.14 eV at most).", "doubts": ["Some of these results are doubtful; see the notes after them."], "host": {"name": "ZrB₂", "structure": "AlB₂ type", "space_group": "P6/mmm (191)", "r²SCAN lattice constants, Å": [3.168, 3.168, 3.551], "r²SCAN bulk modulus, GPa": 243, "supercell": "192 sites, at least 12.67 Å from their images", "formation energy, eV per atom": {"r²SCAN": -1.07, "PBEsol": -1.08, "RPBE": -1.0, "optB86b-vdW": -1.05}, "r²SCAN mean Bader charges, e": {"Zr": 1.65, "B": -0.83}, "r²SCAN chemical potentials, in eV from the pure elements'": {"Zr-rich": {"Zr": 0.0, "B": -1.6}, "B-rich": {"Zr": -3.2, "B": 0.0}}}, "values": {"migration barrier, eV": {"r²SCAN": 5.29, "PBEsol": 5.5, "RPBE": 5.25, "optB86b-vdW": 5.35}, "vacancy's formation energy, eV": {"against pure Zr": {"r²SCAN": 5.22, "PBEsol": 5.71, "RPBE": 5.01, "optB86b-vdW": 5.39}, "Zr-rich": {"r²SCAN": 5.22, "PBEsol": 5.71, "RPBE": 5.01, "optB86b-vdW": 5.39}, "B-rich": {"r²SCAN": 2.02, "PBEsol": 2.47, "RPBE": 2.02, "optB86b-vdW": 2.24}}, "activation energy with equilibrium vacancies, eV": {"Zr-rich": {"r²SCAN": 9.97, "PBEsol": 10.69, "RPBE": 9.77, "optB86b-vdW": 10.24}, "B-rich": {"r²SCAN": 6.77, "PBEsol": 7.45, "RPBE": 6.78, "optB86b-vdW": 7.08}}, "binding energy of the lowest pair, eV": {"r²SCAN": 0.54, "PBEsol": 0.52, "RPBE": 0.5, "optB86b-vdW": 0.51}, "activation energy at a fixed concentration of vacancies, eV": {"r²SCAN": 4.75, "PBEsol": 4.98, "RPBE": 4.76, "optB86b-vdW": 4.84}, "r²SCAN binding energy of a pair 5.49 Å apart, partly with the quicker settings, eV": -0.03, "the path's highest hop that moves the guest": {"in which": "the guest moves 2.56 Å", "its top over the lowest pair, eV": {"r²SCAN": 1.08, "PBEsol": 1.21, "RPBE": 1.24, "optB86b-vdW": 1.2}}, "directions": "That barrier is for travel within the (0 0 1) plane or any equivalent. A vacancy that goes further than 5.8 Å from the guest wasn't tried, and might open more directions at that barrier.", "migration barrier in all three dimensions (an upper bound), eV": {"r²SCAN": 8.34, "PBEsol": 8.55, "RPBE": 7.96, "optB86b-vdW": 8.32}, "agreement": "r²SCAN, PBEsol, RPBE and optB86b-vdW put the migration barrier from 5.25 to 5.50 eV, a spread of 5% of r²SCAN's value."}, "rates": {"about": "Each is log₁₀ of a rate in s⁻¹, as ν exp(−E/kT) with that functional's energy. ν is 5.3 THz, the frequency in a sine-shaped well of the limiting hop's r²SCAN height, length and mass. That leaves out the entropy and the number of equivalent hops, which can add two or more decades, and an error of 0.1 eV is 0.75 decades at 400 °C.", "one pair's passages over the highest saddle": {"100 °C": {"r²SCAN": -58.7, "PBEsol": -61.6, "RPBE": -58.2, "optB86b-vdW": -59.6}, "400 °C": {"r²SCAN": -26.9, "PBEsol": -28.5, "RPBE": -26.6, "optB86b-vdW": -27.4}, "800 °C": {"r²SCAN": -12.1, "PBEsol": -13.1, "RPBE": -11.9, "optB86b-vdW": -12.4}}}, "the lowest form, in r²SCAN": {"form": "The guest is on a site of Zr, 0.3 Å from its centre. Empty site: Zr (2.9 Å from the guest).", "guest's nearest atoms' distances, Å": {"B": [2.49, 2.49, 2.49, 2.49, 2.66, 2.66, 2.66, 2.66, 2.8, 2.8, 2.8, 2.8], "Zr": [3.02, 3.02]}, "guest's Bader charge, e": 0.89, "guest's Bader volume, Å³": 17.4, "guest's moment, μB": 0.0, "relaxation volume, Å³": 4.1, "atoms around the guest (x y z from it, Å)": "B 1.47 -0.68 -1.90; B -0.15 -1.61 -1.90; B 1.47 -0.68 1.90; B -0.15 -1.61 1.90; B -1.76 -0.67 -1.87; B -1.76 -0.67 1.87; B 1.46 1.19 1.87; B 1.46 1.20 -1.87; B -0.14 2.10 1.84; B -0.14 2.10 -1.84; B -1.75 1.18 -1.84; B -1.75 1.18 1.84; Zr -1.71 -2.49 0.00; Zr 3.01 0.24 0.00; Zr -3.30 0.25 0.00; Zr 1.43 2.99 0.00; Zr -1.71 2.97 0.00"}, "the highest saddle, in r²SCAN": {"on a hop in which": "an atom of Zr moves 3.13 Å", "that atom's nearest atoms' distances, Å": {"B": [2.2, 2.2, 2.36, 2.37, 2.78, 2.78, 2.79, 2.79], "Bi": [2.68]}, "guest's nearest atoms' distances, Å": {"B": [2.46, 2.46, 2.55, 2.55, 2.56, 2.56, 2.76, 2.76, 2.76, 2.76, 3.06, 3.06], "Zr": [2.68, 2.91, 2.91, 3.13, 3.15]}, "guest's Bader charge, e": 0.57, "guest's Bader volume, Å³": 16.9, "guest's moment, μB": 0.0, "relaxation volume, Å³": 9.9, "atoms around the guest (x y z from it, Å)": "B -0.01 1.54 -1.92; B -0.01 1.54 1.92; B 1.61 0.58 -1.89; B 1.61 0.58 1.89; B -1.62 0.58 -1.89; B -1.62 0.58 1.89; Zr -0.01 -2.68 0.00; B 1.56 -1.32 -1.85; B 1.56 -1.32 1.85; B -1.58 -1.31 -1.85; B -1.58 -1.31 1.85; Zr 1.60 2.43 0.00; Zr -1.61 2.43 0.00; B -0.01 -2.18 -2.14; B -0.01 -2.18 2.14; Zr 3.11 -0.39 0.00; Zr -3.12 -0.39 0.00"}, "path": {"about": "Energies here are r²SCAN's with the quicker settings, over form A, which is the lowest with the final ones. These hops can be repeated without end, and each round advances the guest by 1.58 Å along [1 0 0] on average.", "forms": {"A": {"energy, eV": 0.0, "form": "The guest is on a site of Zr, 0.3 Å from its centre. Empty site: Zr (2.9 Å from the guest)."}}, "hops": [{"from": "A", "to": "A", "in which": "an atom of Zr moves 3.13 Å", "top, eV": 5.26}, {"from": "A", "to": "A", "in which": "the guest moves 2.56 Å", "top, eV": 1.14}]}, "notes_on_the_results": {"doubts": ["A host atom's hop limits the path, and atoms can take wrong sites well under its top. Cycles with two host atoms on wrong sites weren't tried, so the barrier is an upper bound."]}, "run_times": ["r²SCAN relaxation of the perfect supercell, in our DFT code (192 atoms): 78 s on 16 vCPUs (AMD EPYC).", "r²SCAN single points at the full cutoff, on the fine mesh with a search for lower electronic states, and on the coarse mesh, in our DFT code, 2 runs (191 to 192 atoms): 706 to 953 s each on 16 vCPUs (AMD EPYC, Intel Xeon).", "single points in PBEsol, RPBE, optB86b-vdW, in our DFT code, 2 runs (191 to 192 atoms): 275 to 293 s each on 8 vCPUs (AMD EPYC, Intel Xeon).", "relaxations of a reference crystal or molecule in each functional, in our DFT code, 8 runs (2 to 36 atoms): 6 to 50 s each on 8 vCPUs (AMD EPYC, Intel Xeon 6975P-C).", "a search for forms and paths with the learned potential PET-OMat-S 1.0, which only proposes structures (191 atoms): 3,078 s on 8 vCPUs (AMD EPYC).", "a stretch of the search for the lowest path, which is many r²SCAN relaxations and elastic bands, in our DFT code (191 atoms): 373 s on one H100.", "r²SCAN single points at the full cutoff, on the fine mesh with a search for lower electronic states, and on the coarse mesh, in our DFT code, 5 runs (191 to 192 atoms): 30 to 47 s each on one H100.", "single points in PBEsol, RPBE, optB86b-vdW, in our DFT code, 2 runs (191 to 192 atoms): 10 to 28 s each on one H100.", "a search for single sites' forms with the learned potential PET-OMat-S 1.0, which only proposes structures, 2 runs (191 to 192 atoms): 73 to 496 s each on 4 vCPUs (Intel Xeon).", "r²SCAN relaxations of one site, in our DFT code, 2 runs (191 to 192 atoms): 77 to 117 s each on 8 vCPUs (AMD EPYC, AMD EPYC 9755)."]}